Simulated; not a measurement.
{"formula": "AlPSe2S2", "space_group": "P222", "property": "refractive index and optical absorption", "method": {"name": "r²SCAN+rVV10 by independent particles, moved to HSE06's gap, without excitons, local fields, phonons or spin–orbit coupling", "program": "dft", "known_error": "In our tests on 54 crystals with direct gaps over 1.2 eV, it missed the refractive index measured below the gap by 3% on average, while Abbe numbers were about a quarter too high, and absorption near the edge was often only half the measured."}, "notes": ["Local fields would lower the index and the absorption most for light polarised perpendicular to its chains.", "The onsets share the error of HSE06's gap. In our tests on 150 semiconductors to which it gave 1 to 4 eV, HSE06 missed the measured gap by 0.3 eV on average, and was up to about 1 eV too narrow in ionic ones.", "Coordinates of k are in the reciprocal axes of the conventional cell.", "The remaining notes are on the crystal's structure and ground state.", "The gap in r²SCAN+rVV10 is typically 20 to 30% too narrow, by our tests."], "caution": "Some of these results are doubtful; see the notes after them.", "values": {"refractive_index_at_long_wavelengths": 2.17, "electronic_permittivity": 4.73, "refractive_index_at_589_nm": 2.27, "refractive_index_at_589_nm_by_polarisation": {"along a": 2.28, "along b": 2.32, "along c": 2.2}, "birefringence_at_long_wavelengths": 0.113, "birefringence_at_589_nm": 0.121, "abbe_number": null, "onset_of_direct_absorption_at_1_per_μm_eV": 2.97, "onset_above_band_gap_eV": 0.47, "onset_of_direct_absorption_at_10_per_μm_eV": 3.85, "direct_absorption_at_589_nm_per_μm": 0, "efficiency_of_an_ideal_solar_cell_0.5_μm_thick_by_direct_absorption_percent": 4.0}, "structure": {"cell": {"a": 5.672, "b": 5.939, "c": 9.637}, "sites": [["Al", "1a", 0, 0, 0], ["Al", "1f", 0.5, 0, 0.5], ["P", "1b", 0.5, 0, 0], ["P", "1h", 0.5, 0.5, 0.5], ["Se", "4u", 0.275, 0.2716, 0.3749], ["S", "4u", 0.2748, 0.1989, 0.8847]], "relaxed_in": "r²SCAN+rVV10", "starting_structure": "a calculated one, made by putting other elements into a structure from the Materials Project or the Crystallography Open Database and relaxing it with the learned potential PET-OMat"}, "ground_state": {"method": "r²SCAN+rVV10", "program": "dft", "energy_above_hull_meV_per_atom": 35, "magnetic_order": "none"}, "notes_on_the_results": {"notes": ["Every transition is moved up by 0.69 eV, which makes the least direct gap 2.82 eV, as in HSE06. The band gap in HSE06 is 2.50 eV, and without phonons nothing is absorbed between the two.", "The transition across r²SCAN+rVV10's least direct gap, at the zone-boundary point k = (0.5, 0.5, 0), is forbidden or nearly so: its Kane energy 2|p|²/m is under 0.01 eV. The first transition at that point whose mean Kane energy is 1 eV or more lies 2.08 eV higher.", "Some polarisation reaches 1 per μm at 2.94 eV, and at 3.23 eV all of them do, a spread of 0.29 eV. By axis, it is first reached at 2.94 eV along a, 3.23 eV along b and 2.95 eV along c. In between, the strongest absorption falls back to 1.9 per μm, at 3.23 eV.", "Up to 10 eV, the mean ε₂, smoothed, has peaks of 5.2 at 5.7 eV, 6.5 at 6.5 eV, 7.9 at 7.7 eV and 8.8 at 9.0 eV.", "The mean index rises by 0.0805 from 656 to 486 nm, for an Abbe number of 15.8, which doesn't count, since with phonons the crystal would absorb some of that light across its indirect gap.", "Sunlight (AM1.5G) offers 6.2 mA/cm² above the band gap of 2.50 eV, of which a film 500 nm thick on a mirror, with no reflection at its front, absorbs 2.0 by direct transitions. With only the radiative loss of a perfect absorber with that gap, a film's efficiency would be 4.0%. With so indirect a gap a real film also absorbs with a phonon's help, as silicon does, and could be far more efficient.", "The remaining notes are on the crystal's structure and ground state.", "The crystal's relaxation moved far from the starting structure."]}, "run_times": {"this_property": ["HSE06 single point (12 atoms, 32 k-points): 19 s on 16 vCPUs (Intel Xeon).", "r²SCAN+rVV10 single point with independent-particle optics, 2 runs (12 atoms, 75 k-points): 36 s (1 k-point for the optics, 22 empty bands) and 3.2 min (59 empty bands) on 4 vCPUs (AMD EPYC).", "Together these used 20 vCPU-minutes."]}}